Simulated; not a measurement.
{"formula": "CrRhIr6", "space_group": "P4/mmm", "property": "altermagnetism and spin splitting", "method": {"name": "r²SCAN", "program": "dft", "known_error": "Its classing of a given order agreed with a second analysis for all 137 antiferromagnets in our tests, so it is as sure as the calculated order and structure."}, "notes": ["In the calculated order, spins are parallel out to 5.40 Å, and opposed in 1/3 of the Cr–Cr pairs at 7.64 Å and in half at 8.54 Å. The real crystal's pattern can be another.", "The values leave out spin–orbit coupling.", "The remaining notes are on the crystal's structure and ground state.", "r²SCAN puts the magnetic metals Cr, Fe and Co too low in energy beside many of their compounds, so one that has been made can seem unstable, most of all where that element is among its competing phases.", "r²SCAN can give a metal moments that are too large, or that the real one lacks, and can choose the wrong order."], "structure": {"cell": {"a": 3.819, "c": 7.647}, "sites": [["Cr", "1a", 0, 0, 0], ["Rh", "1b", 0, 0, 0.5], ["Ir", "1c", 0.5, 0.5, 0], ["Ir", "1d", 0.5, 0.5, 0.5], ["Ir", "4i", 0, 0.5, 0.2473]], "relaxed_in": "r²SCAN", "starting_structure": "a calculated one from the Alexandria database"}, "values": {"is_altermagnet": false, "largest_spin_moment_within_a_sphere_μB": 2.34}, "ground_state": {"method": "r²SCAN", "program": "dft", "energy_above_hull_meV_per_atom": 18, "magnetic_order": "antiferromagnetic"}, "notes_on_the_results": {"notes": ["It isn't an altermagnet, since a translation takes one spin's atoms to the other's, which makes the two spins' bands the same at every k-point. None of the orders that were searched is one."]}}